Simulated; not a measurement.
{"formula": "Sr4AuSn", "space_group": "C2/c", "property": "orbital make-up of the electronic states", "method": {"name": "r²SCAN, with Löwdin's projections of the states", "program": "our DFT code", "known_error": "In our tests on 61 crystals, our DFT code and VASP agreed within 0.05 eV on a centre and 1 point on a share nine times in ten, but another choice of orbitals often changes a share by 10 to 60% of itself, and typically moves a centre by 0.1 eV, or by 0.3 for an early metal's d and 0.7 for a metal's p."}, "notes": ["Our DFT code projects the states on free atoms' orbitals, made orthogonal by Löwdin's method, and our own script averages over energy, so counts and shares are approximate.", "A shell's centre is the mean energy of the middle 80% of its filled states, over all its element's atoms, and its marks are the means around their 10% and 90% points. Its count includes its share of the bonds, so a formally empty shell has one too.", "Energies are from the Fermi level, and states are counted down to −12 eV, or −17 for Sn 5s and Sn 5p. A shell may have gaps between its marks, so its centre is a mean and needn't be a level. Weight in a distant band can pull a mark far out, and the centre too.", "Densities of states are of both spins, and are converged to about 5%, except beside narrow peaks and in dips. Those at the Fermi level are averaged over about 0.1 eV, so beside a steep edge they take in its tail.", "The rest of the states lies in shells that aren't named, such as most elements' outer s, or in no orbital, as between the atoms. Most metals' empty p shells aren't projected on, so their neighbours' counts and shares take in part of that weight.", "The empty d shell of Sr is projected on for the shares, and not for the counts.", "The d shell of Sr is wide enough to take in part of the neighbours' states, so its weight at the Fermi level can be too high.", "These states are calculated without spin–orbit coupling, which would split Au 5d and Sn 5p."], "structure": {"cell": {"a": 10.341, "b": 14.984, "c": 7.449, "beta": 124.86}, "sites": [["Sr", "8f", 0.1216, 0.1804, 0.0919], ["Sr", "8f", 0.2059, 0.4452, 0.2716], ["Au", "4e", 0, 0.0041, 0.25], ["Sn", "4e", 0, 0.6344, 0.25]], "relaxed_in": "r²SCAN", "starting_structure": "a calculated one from the Alexandria database"}, "values": {"filled_shells": {"Au 5d": {"electrons_per_atom": 9.9, "centre_eV": -4.71, "lower_mark_eV": -4.9, "upper_mark_eV": -4.5}, "Sn 5s": {"electrons_per_atom": 1.8, "centre_eV": -7.0, "lower_mark_eV": -7.2, "upper_mark_eV": -5.1}, "Sn 5p": {"electrons_per_atom": 4.4, "centre_eV": -1.5, "lower_mark_eV": -2.3, "upper_mark_eV": -0.5}}, "states_at_the_fermi_level_per_eV_per_atom": 0.7, "mean_states_per_eV_per_atom_in_ranges_from_the_fermi_level": {"−1.5 to 0 eV": 0.55, "−0.3 to 0 eV": 0.6, "0 to 0.3 eV": 0.86, "0 to 1.5 eV": 0.94}, "shares_at_the_fermi_level_percent": {"Sr 4d": 62, "Sn 5p": 11, "Au 5d": 1, "Sn 5s": 1, "the rest": 26}, "states_at_the_fermi_level_per_eV_per_atom_of_its_element": {"Sr 4d": 0.64, "Au 5d": 0.029, "Sn 5s": 0.028, "Sn 5p": 0.45}}, "ground_state": {"method": "r²SCAN", "program": "our DFT code", "energy_above_hull_meV_per_atom": 92, "magnetic_order": "none"}, "notes_on_the_results": {"notes": ["Within 1.5 eV of the Fermi level the density of states, per eV and atom and averaged over about 0.1 eV, is highest (1.11) at +0.95 eV. Within 1.5 eV of the Fermi level it is lowest (0.15) at −0.90 eV."]}, "run_times": {"this_property": ["Our DFT code, r²SCAN single point with density of states, 2 runs (12 atoms, 6×6×6 k-mesh, 10×10×10 k-mesh for the density of states): 60 to 66 s each on 16 vCPUs (AMD EPYC).", "Of these, the runs added for the analysis of the shells (methods run: r²SCAN) used 18 vCPU-minutes.", "Of these, the runs added for the analysis of the Fermi level (methods run: r²SCAN) used 16 vCPU-minutes.", "A calculation may also rest on runs that weren't added for it."]}}